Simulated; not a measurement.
{"material": "amorphous SiO₂/largely crystalline HfO₂ with an oxide layer of 75% Ge and 25% Ti", "family": "dipole layers between amorphous silica and largely crystalline hafnia", "design": {"dopant": "Ge", "codopant": "Ti", "share": 25}, "added_cations_1e14_per_cm2": {"Ge": 5.44, "Ti": 1.81}, "method": "Learned potentials made this structure. NEP89 quenched the two films, and PET-MAD relaxed them, and then, with every mass set to 25 u, melted the middle of the stack at 5000 K, held it at 3200 K for 4.5 ps, cooled it to 1400 K in 9 ps and then to 100 K, and relaxed it. r²SCAN at 500 eV (PAW, Γ point, dipole correction) then relaxed it for up to 12 steps, towards 0.12 eV/Å. Atoms tagged 0 stayed where the potentials put them, and those tagged 2 moved as one body. The undoped stacks' and crystalline oxides' values were calculated beforehand in the DFT code, with the same PAW files. A threshold shift is the vacuum step of a blank, which is the same stack with a layer of HfO₂, less this stack's.", "check_against_measurements": "This method missed its check: for six elements, differences between mean shifts were 0.32 V off, where 0.25 was allowed and predicting no change gives 0.44. That supports a large change's direction, and not its size. The other quantities are unchecked. No measured shift was compared for Ge. Measured with Ti alone, in other stacks: about +0.25 V for 1 nm of its oxide (Maeng et al., Applied Physics Letters 96, 082905, 2010).", "limits": "There is no silicon channel, gate metal or fixed charge, and the layer was put at the interface by hand. The potentials have no explicit long-range electrostatics. PET-MAD's energies favour large dipoles more than r²SCAN's do, so it probably exaggerates differences between layers. The slab's free faces can set its gap. The melt's height is fixed by an assumed volume for each oxide, which the added thickness mostly repeats.", "note": "This is one small glass. Its step scatters from glass to glass by 0.6 to 1.2 V, depending on the layer, so only the mean of many is a prediction. A state's shares are as the DFT code divides it among the atoms, and another division would give other shares.", "zero_of_the_shifts": "The blank only adds HfO₂ to HfO₂, which should shift nothing, yet its vacuum step lies 0.26 ± 0.05 V from that of the stack with no layer, for an unknown cause. So the zero of these shifts is unsure by about that much, and those from the blank were mostly more negative than the measured ones. This layer's mean shift is negative from the blank and positive from the stack with no layer, so the calculation doesn't show which way it moves a threshold.", "threshold_shift_of_all_cells_V": {"mean": -0.03, "standard_error": 0.064, "cells": 124, "mean_from_the_stack_with_no_layer": 0.237}, "r2SCAN": {"vacuum_step_hafnia_less_silica_eV": -2.245, "slab_gap_eV": 3.081, "highest_filled_state_shares": {"O": 0.95, "Si": 0.03, "Hf": 0.01, "Ge": 0.0, "Ti": 0.01}, "lowest_empty_state_shares": {"O": 0.18, "Si": 0.0, "Hf": 0.03, "Ge": 0.02, "Ti": 0.77}, "threshold_shift_V": 0.423, "largest_force_left_eV_per_angstrom": 0.054, "dopants": {"Ge": {"effective_coordination_number": 3.97, "oxygen_bond_angstrom": 1.753, "share_of_its_oxygens_on_Si": 0.41, "share_of_its_oxygens_on_Hf": 0.5}, "Ti": {"effective_coordination_number": 4.01, "oxygen_bond_angstrom": 1.858, "share_of_its_oxygens_on_Si": 0.22, "share_of_its_oxygens_on_Hf": 0.78}}, "Si_O_Si_bridges": 40, "oxygens_on_one_Si": 16, "O_O_bonds": 0}, "structure_from_the_learned_potentials": {"cell_angstrom": [10.5, 10.5, 29.0], "elements": "O O Si O O O O O O Si Si Si Si O O Si O Si O O O Si Si O O Si O O Si O O O O Si O Si Si O O Si O O O O O O O O Si O O O Si O O O O Si Si Si Si O Si Si O O O O O Si O O Hf O O Hf O Hf Hf O O O Hf Hf O O Hf O Hf O Hf O O O Hf O Hf O O O O O Hf O O O O O O O O O O O O O O O O Hf O O Hf Hf O O O Hf O O Hf Hf O O O Hf O O Hf Hf O Hf Hf Hf Ge O Ge O O Ge O O Ge O Ge O O O O O Ge O Ti Ti O O O O", "tags": "110010010100100011101110111010101001111001101001011001010110000100111010212121212121211122222212111112212222111211112111111211222211222212212122111111111111111111111111", "positions_angstrom": [[8.352, 3.495, 11.156], [4.268, 8.783, 9.807], [0.344, 5.976, 6.169], [9.718, 9.804, 5.358], [3.901, 4.076, 10.237], [4.152, 6.838, 7.856], [7.251, 0.693, 5.242], [9.923, 5.441, 10.311], [0.529, 8.757, 7.476], [6.056, 0.674, 10.881], [0.458, 9.596, 8.848], [3.5, 6.407, 6.429], [1.627, 0.493, 16.508], [6.832, 5.11, 6.719], [0.654, 3.058, 7.901], [5.507, 4.121, 6.587], [6.871, 10.399, 9.716], [9.505, 8.85, 11.282], [7.748, 5.369, 9.132], [6.113, 8.684, 7.862], [0.988, 2.172, 10.506], [4.31, 2.862, 9.248], [8.361, 5.022, 10.608], [4.323, 5.068, 5.972], [9.505, 10.12, 12.23], [2.964, 9.325, 10.649], [2.145, 5.473, 11.477], [5.189, 3.599, 8.095], [1.33, 2.017, 8.921], [5.562, 2.706, 5.715], [8.311, 7.266, 14.178], [8.28, 10.356, 7.445], [5.11, 1.753, 10.12], [6.818, 10.139, 8.128], [4.544, 0.043, 5.325], [1.864, 1.564, 11.77], [3.241, 4.282, 11.694], [5.299, 10.127, 11.872], [9.659, 9.243, 9.717], [5.759, 1.071, 5.879], [3.595, 9.379, 7.476], [5.734, 7.715, 12.965], [7.47, 5.748, 11.765], [9.48, 6.137, 7.099], [4.854, 2.773, 14.776], [8.721, 3.647, 7.449], [3.735, 7.748, 5.467], [1.687, 8.99, 9.742], [0.486, 8.895, 5.842], [7.032, 1.426, 11.88], [0.164, 7.738, 11.724], [1.92, 6.02, 6.647], [4.563, 8.34, 8.28], [5.566, 5.313, 14.965], [1.916, 9.595, 5.397], [2.942, 2.15, 8.68], [0.292, 7.362, 5.273], [4.684, 8.947, 12.789], [5.369, 4.068, 13.915], [8.717, 0.44, 5.974], [3.476, 9.358, 5.848], [0.119, 4.393, 5.69], [10.071, 3.192, 6.684], [7.827, 2.684, 12.483], [9.642, 1.796, 5.972], [0.574, 0.648, 8.472], [3.215, 8.524, 12.065], [2.779, 0.39, 11.064], [4.369, 4.666, 12.795], [8.234, 5.179, 7.586], [8.008, 8.248, 11.39], [5.866, 0.78, 7.475], [6.645, 5.946, 22.232], [6.349, 7.436, 16.511], [4.896, 7.06, 21.941], [6.668, 7.044, 18.604], [6.644, 4.573, 23.704], [6.677, 1.687, 18.357], [1.398, 3.282, 23.332], [6.607, 5.668, 20.13], [3.147, 4.573, 23.702], [2.047, 7.025, 14.469], [8.396, 8.533, 23.328], [9.999, 1.794, 18.254], [1.399, 9.788, 21.745], [0.931, 3.235, 17.713], [8.362, 4.311, 19.612], [10.124, 3.124, 19.842], [3.145, 5.946, 22.229], [3.145, 9.823, 23.704], [10.146, 0.7, 22.228], [10.146, 4.576, 23.704], [3.146, 2.132, 23.758], [6.646, 7.382, 23.756], [1.299, 9.747, 19.681], [1.397, 4.537, 21.748], [10.093, 7.032, 18.366], [10.224, 5.697, 20.048], [6.693, 0.548, 20.115], [0.2, 1.044, 15.947], [4.553, 7.909, 18.873], [8.394, 4.538, 21.749], [8.396, 3.282, 23.331], [8.39, 0.512, 18.089], [10.146, 2.134, 23.756], [3.145, 7.382, 23.754], [4.896, 1.811, 21.941], [10.146, 7.385, 23.755], [5.335, 5.485, 17.918], [1.224, 0.499, 18.115], [0.457, 8.971, 14.157], [8.394, 9.787, 21.744], [1.712, 8.051, 18.666], [10.114, 0.506, 20.048], [2.085, 9.51, 16.132], [6.71, 8.516, 19.96], [8.395, 7.062, 21.94], [8.395, 5.842, 18.29], [3.071, 4.262, 16.211], [4.997, 9.746, 19.591], [3.15, 10.491, 20.066], [3.098, 3.29, 19.69], [0.048, 6.827, 14.449], [6.646, 0.697, 22.231], [8.423, 9.808, 15.258], [3.178, 5.823, 19.861], [10.145, 9.826, 23.697], [1.397, 8.532, 23.328], [4.896, 9.784, 21.747], [1.397, 1.814, 21.941], [8.372, 9.663, 19.607], [1.356, 4.244, 19.631], [4.897, 4.535, 21.746], [6.647, 2.132, 23.757], [6.646, 9.823, 23.703], [4.896, 8.53, 23.33], [5.436, 0.175, 17.944], [8.396, 1.813, 21.94], [3.146, 0.697, 22.232], [9.935, 0.435, 13.97], [1.396, 7.062, 21.939], [4.836, 4.23, 19.526], [10.145, 5.948, 22.232], [4.897, 3.281, 23.33], [0.481, 5.981, 11.57], [4.085, 9.349, 14.219], [5.041, 6.238, 16.299], [9.871, 7.488, 16.331], [2.715, 2.856, 12.246], [3.081, 6.974, 18.445], [2.884, 1.457, 16.263], [10.293, 5.456, 13.052], [7.379, 7.241, 12.641], [3.452, 6.863, 16.698], [3.987, 2.75, 16.274], [1.163, 1.004, 13.091], [8.255, 8.327, 17.969], [10.053, 8.485, 19.753], [8.927, 2.089, 13.492], [6.547, 3.164, 19.785], [1.393, 4.522, 16.595], [8.347, 3.006, 17.984], [8.165, 8.262, 15.909], [2.274, 8.772, 14.448], [0.222, 5.081, 15.548], [1.386, 5.69, 18.007], [6.78, 3.624, 13.312], [5.057, 2.865, 17.672]]}, "structure_after_r2SCAN": {"cell_angstrom": [10.5, 10.5, 29.0], "elements": "O O Si O O O O O O Si Si Si Si O O Si O Si O O O Si Si O O Si O O Si O O O O Si O Si Si O O Si O O O O O O O O Si O O O Si O O O O Si Si Si Si O Si Si O O O O O Si O O Hf O O Hf O Hf Hf O O O Hf Hf O O Hf O Hf O Hf O O O Hf O Hf O O O O O Hf O O O O O O O O O O O O O O O O Hf O O Hf Hf O O O Hf O O Hf Hf O O O Hf O O Hf Hf O Hf Hf Hf Ge O Ge O O Ge O O Ge O Ge O O O O O Ge O Ti Ti O O O O", "tags": "110010010100100011101110111010101001111001101001011001010110000100111010212121212121211122222212111112212222111211112111111211222211222212212122111111111111111111111111", "positions_angstrom": [[8.402, 3.684, 11.099], [4.266, 8.81, 9.808], [0.344, 5.976, 6.169], [9.718, 9.804, 5.358], [3.973, 4.199, 10.183], [4.152, 6.838, 7.856], [7.251, 0.693, 5.242], [10.008, 5.603, 10.251], [0.529, 8.757, 7.476], [6.114, 0.785, 10.866], [0.458, 9.596, 8.848], [3.5, 6.407, 6.429], [1.708, 0.907, 16.36], [6.832, 5.11, 6.719], [0.654, 3.058, 7.901], [5.507, 4.121, 6.587], [6.888, 10.459, 9.708], [9.565, 9.053, 11.295], [7.774, 5.466, 9.113], [6.113, 8.684, 7.862], [1.005, 2.224, 10.51], [4.311, 2.915, 9.253], [8.445, 5.202, 10.562], [4.323, 5.068, 5.972], [9.83, 10.438, 12.012], [2.994, 9.43, 10.643], [2.226, 5.66, 11.368], [5.189, 3.599, 8.095], [1.328, 2.027, 8.924], [5.562, 2.706, 5.715], [8.371, 7.494, 14.149], [8.28, 10.356, 7.445], [5.127, 1.833, 10.129], [6.818, 10.139, 8.128], [4.544, 0.043, 5.325], [1.97, 1.704, 11.742], [3.316, 4.466, 11.623], [5.358, 10.255, 11.874], [9.655, 9.169, 9.684], [5.759, 1.071, 5.879], [3.595, 9.379, 7.476], [5.744, 7.823, 12.927], [7.656, 6.043, 11.705], [9.48, 6.137, 7.099], [4.962, 3.105, 14.748], [8.721, 3.647, 7.449], [3.735, 7.748, 5.467], [1.679, 9.059, 9.804], [0.486, 8.895, 5.842], [7.089, 1.593, 11.834], [0.064, 7.818, 11.862], [1.92, 6.02, 6.647], [4.563, 8.34, 8.28], [5.71, 5.63, 14.87], [1.916, 9.595, 5.397], [2.942, 2.193, 8.71], [0.292, 7.362, 5.273], [4.728, 9.092, 12.789], [5.462, 4.362, 13.84], [8.717, 0.44, 5.974], [3.476, 9.358, 5.848], [0.119, 4.393, 5.69], [10.071, 3.192, 6.684], [7.872, 2.875, 12.411], [9.642, 1.796, 5.972], [0.574, 0.648, 8.472], [3.24, 8.691, 12.098], [2.849, 0.504, 11.03], [4.418, 4.906, 12.735], [8.234, 5.179, 7.586], [8.014, 8.702, 11.6], [5.866, 0.78, 7.475], [6.778, 6.508, 22.094], [6.486, 7.85, 16.356], [5.029, 7.622, 21.803], [6.786, 7.572, 18.47], [6.777, 5.135, 23.566], [6.814, 2.224, 18.222], [1.531, 3.845, 23.194], [6.733, 6.216, 20.002], [3.28, 5.136, 23.565], [2.065, 7.278, 14.46], [8.529, 9.095, 23.19], [10.134, 2.322, 18.156], [1.532, 10.35, 21.607], [1.107, 3.703, 17.625], [8.486, 4.842, 19.478], [10.251, 3.673, 19.732], [3.278, 6.508, 22.091], [3.278, 10.385, 23.566], [10.279, 1.262, 22.09], [10.279, 5.138, 23.567], [3.279, 2.695, 23.621], [6.779, 7.944, 23.619], [1.437, 10.264, 19.544], [1.53, 5.099, 21.61], [10.238, 7.539, 18.223], [10.372, 6.247, 19.916], [6.816, 1.098, 19.978], [0.307, 1.459, 15.769], [4.705, 8.442, 18.715], [8.527, 5.1, 21.611], [8.529, 3.844, 23.194], [8.526, 1.038, 17.955], [10.279, 2.696, 23.618], [3.278, 7.944, 23.616], [5.029, 2.373, 21.803], [10.279, 7.947, 23.618], [5.474, 5.971, 17.799], [1.286, 0.956, 17.963], [0.52, 9.229, 14.059], [8.527, 10.349, 21.606], [1.879, 8.557, 18.57], [10.249, 1.048, 19.932], [2.136, 9.905, 16.03], [6.842, 9.058, 19.825], [8.528, 7.624, 21.802], [8.528, 6.366, 18.171], [3.157, 4.69, 16.056], [5.13, 10.285, 19.441], [3.285, 11.03, 19.92], [3.224, 3.819, 19.617], [0.066, 7.1, 14.286], [6.779, 1.259, 22.093], [8.53, 10.15, 15.048], [3.325, 6.359, 19.718], [10.278, 10.388, 23.56], [1.53, 9.095, 23.19], [5.029, 10.346, 21.609], [1.53, 2.376, 21.803], [8.505, 10.19, 19.457], [1.494, 4.778, 19.501], [5.03, 5.097, 21.608], [6.78, 2.694, 23.619], [6.78, 10.386, 23.565], [5.03, 9.092, 23.192], [5.6, 0.691, 17.797], [8.529, 2.375, 21.802], [3.279, 1.259, 22.094], [10.062, 0.7, 13.846], [1.529, 7.624, 21.801], [4.96, 4.75, 19.415], [10.278, 6.51, 22.094], [5.03, 3.844, 23.192], [0.549, 6.088, 11.538], [4.181, 9.501, 14.232], [5.189, 6.646, 16.148], [9.99, 7.904, 16.201], [2.794, 3.037, 12.159], [3.242, 7.491, 18.284], [3.008, 1.833, 16.203], [10.486, 5.529, 13.051], [7.42, 7.475, 12.634], [3.619, 7.326, 16.548], [4.054, 3.17, 16.216], [1.382, 1.195, 13.139], [8.368, 8.841, 17.823], [10.187, 9.03, 19.578], [9.004, 2.321, 13.401], [6.684, 3.702, 19.66], [1.49, 4.989, 16.468], [8.483, 3.535, 17.872], [8.294, 8.64, 15.799], [2.326, 9.028, 14.406], [0.174, 5.461, 15.56], [1.526, 6.192, 17.856], [6.844, 3.868, 13.211], [5.131, 3.364, 17.601]]}, "run_times": ["melt and quench of 2 cells with the learned potential PET-MAD, 64 runs (168 atoms): 2,478 to 6,967 s each on 4 vCPUs (AMD EPYC, Intel Xeon).", "r²SCAN relaxation, 127 runs (168 atoms): 91 to 1,007 s each on 16 vCPUs (AMD EPYC, Intel Xeon).", "HSE06 single point, 4 runs (168 atoms): 656 to 1,028 s each on 16 vCPUs (AMD EPYC, Intel Xeon)."]}